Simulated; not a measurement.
{"formula": "BiU3O4", "space_group": "P4/mmm", "property": "magnetic ground state among collinear orders", "method": {"name": "r²SCAN+U (U = 1 eV on uranium)", "program": "dft", "known_error": "On oxides and halides of Ce and uranium we have tested it on only two measured magnets, which are too few to give its error."}, "notes": ["The moments are spins alone, and a site's is that within a sphere whose radius is about 0.4 of its atom's shortest bond.", "A label such as U1 counts that element's sites, in the structure's order.", "The values with spin–orbit coupling rest on a further run, with no atom moved and the spins started along c. All the others leave it out. A small change in an actinide's spin doesn't show that the coupling matters little.", "The polarisation is averaged over about 0.1 eV.", "The moments on uranium are the spins alone, without the orbital moment, which opposes the spin and is usually as large or larger. The real moments on uranium, and their order, may be quite different, and in many such metals they vanish."], "caution": "Some of these results are doubtful; see the notes after them.", "structure": {"cell": {"a": 3.949, "c": 9.413}, "sites": [["Bi", "1a", 0, 0, 0], ["U", "1b", 0, 0, 0.5], ["U", "2h", 0.5, 0.5, 0.2233], ["O", "4i", 0, 0.5, 0.3544]], "relaxed_in": "r²SCAN+U (U = 1 eV on uranium)", "starting_structure": "a guess, made by putting other elements into another crystal's structure, and relaxing or resizing it with learned potentials"}, "values": {"magnetic_order": "ferromagnetic", "kind_of_order_is_decided_in_this_method": true, "net_moment_μB_per_formula_unit": 7.33, "magnetisation_T": 0.58, "site_moments_μB": {"Bi": -0.17, "U1": 1.89, "U2": 2.1, "O": -0.04}, "spin_polarisation_at_fermi_level_percent": 78, "with_spin_orbit": {"sizes_of_spin_moments_μB": {"Bi": 0.14, "U": {"from": 1.79, "to": 1.98}}, "net_spin_moment_μB_per_formula_unit": 7.04}, "without_it_on_the_same_k_points": {"sizes_of_spin_moments_μB": {"Bi": 0.19, "U": {"from": 1.89, "to": 2.09}}, "net_spin_moment_μB_per_formula_unit": 7.26}, "list_of_orders": [{"order": "parallel spins", "energy_meV_per_magnetic_atom": 0}, {"order": "spins opposed in all of the U1–U2 pairs at 3.82 Å, none of the U2–U2 pairs at 4.21 Å and none at 5.21 Å", "energy_meV_per_magnetic_atom": 18.3}, {"order": "spins opposed in half of the U1–U2 pairs at 3.82 Å, none of the U2–U2 pairs at 4.21 Å and all at 5.21 Å", "energy_meV_per_magnetic_atom": 27}]}, "ground_state": {"method": "r²SCAN+U", "program": "dft", "energy_above_hull_meV_per_atom": 4}, "notes_on_the_results": {"notes": ["By their coarse meshes of k-points, the list's energies can be several meV off.", "The search of magnetic orders also led to another form, with space group C2/m and 18.35 Å³ per atom, which is 5 meV per atom lower, and which the energy above the hull doesn't count. That form is ferromagnetic, with moments of up to 2.14 μB within atomic spheres.", "This is the lowest state, but for one that is told of below, found from 18 collinear starts. The list's distances and energies, per U, are from rougher runs with fewer k-points, on the structure relaxed from parallel spins. With the two compared states relaxed and with the full k-points, the best other state (spins opposed in half of the U1–U2 pairs at 3.82 Å, all of U2–U2 at 4.21 Å and none at 5.21 Å) lies 6.2 meV per U higher. The list leaves out further states, from +28 up.", "The best other state, which lay at +34 meV per U in the rougher runs, has relaxed into a structure that differs from the ground state's by a strain of up to 2.3% and shifts of up to 0.07 Å. A start with parallel spins that is relaxed from there ends in another form, 5 meV per atom below the one whose results are given here. So the difference between the orders holds a change of structure, and isn't only a coupling of the spins.", "An order of the f orbitals strains the crystal by up to 2.0% and shifts atoms by up to 0.04 Å, which is averaged out in the structure that is given. Before that averaging, U2 has 4 O (2 at 2.30, 1 at 2.34 and 1 at 2.38 Å); U1 has 8 O (4 at 2.37, 2 at 2.43 and 2 at 2.44 Å).", "The electrons with a U may settle in several states, and this is the lowest that a search found in this cell. The orbitals with a U have less symmetry than the starting structure, and the atoms were free to follow. An order of f orbitals can distort a crystal far more here than it really does.", "The crystal comes out as a metal with its U, which suits insulators: a U favours moments, and an order of charges or orbitals that would open a gap can be missed.", "Spin–orbit coupling takes the ground state's density of states at the Fermi level from 0.37 to 0.46 per eV per atom."]}}